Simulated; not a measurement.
{"formula": "YMnF5", "space_group": "C2/c", "property": "band gap and magnetic moments under pressure", "method": {"name": "r²SCAN+U (U = 1.7 eV on Mn), from cells of slightly less and more volume with the shape and atoms relaxed, at 0 K", "program": "dft", "known_error": "In our tests of r²SCAN on nine mostly stiff crystals without moments, the gap's dE/d ln V was on average 1.0 eV from the measured one and its dE/dP 7 meV per GPa, though a soft crystal's error per GPa can be many times that, and those tests say nothing of a magnet's slopes."}, "notes": ["The remaining notes are on the crystal's structure and ground state.", "In our tests on five chlorides and bromides, the gap in r²SCAN with a U was up to 1.5 eV too narrow. We have tested no fluoride, whose gap may be several eV too narrow.", "r²SCAN+U can choose the wrong magnetic order, or give one to a crystal that really has none."], "values": {"gap_slope_with_pressure_meV_per_GPa": -36.9, "gap_slope_with_log_volume_eV": 3.21, "least_direct_gap_slope_with_log_volume_eV": 3.11, "log_moment_slope_with_log_volume": 0.03, "hydrostatic_bulk_modulus_GPa": 87.0}, "structure": {"cell": {"a": 9.132, "b": 6.852, "c": 7.591, "beta": 113.96}, "sites": [["Y", "4e", 0, 0.4493, 0.25], ["Mn", "4a", 0, 0, 0], ["F", "4e", 0, 0.1238, 0.25], ["F", "8f", 0.009, 0.3187, 0.963], ["F", "8f", 0.245, 0.0287, 0.6288]], "relaxed_in": "r²SCAN+U (U = 1.7 eV on Mn)", "starting_structure": "a calculated one from the Alexandria database"}, "ground_state": {"method": "r²SCAN+U", "program": "dft", "energy_above_hull_meV_per_atom": 70, "band_gap_eV": 4.38, "magnetic_order": "antiferromagnetic"}, "notes_on_the_results": {"notes": ["With 2% less and more volume (steps of 0.02 in ln V), and the shape and atoms relaxed, in the same magnetic order, the pressure changes by +1.80 and −1.68 GPa, which is a bulk modulus of 87.0 GPa. Each 1% of volume changes a by 0.34%, b by 0.37% and c by 0.36%, and the angles too.", "The r²SCAN+U gap changes by −64 meV when squeezed and by +65 meV when stretched, so dE/d ln V is 3.21 eV and dE/dP is −36.9 meV per GPa.", "The least direct gap changes by −62 meV when squeezed and by +63 meV when stretched, so its dE/d ln V is 3.11 eV and its dE/dP is −35.7 meV per GPa.", "The integral of the spin density's size, which is 0.71 μB per atom, changes by −0.06% when squeezed and by +0.06% when stretched, so d ln m/d ln V is 0.03."]}, "run_times": {"this_property": ["r²SCAN+U relaxation in a fixed cell, 9 runs (14 atoms, 192 k-points, spin-polarised): from 23 s (1 step) to 45 s (4 steps) on 16 vCPUs (AMD EPYC), summing to 5.4 min.", "r²SCAN+U single point with band energies, 3 runs (14 atoms, 192 k-points, spin-polarised): from 19 s (bands at 96 k-points) to 23 s (bands at 92 k-points) on 16 vCPUs (AMD EPYC), summing to 63 s.", "Together these used 1.7 vCPU-hours."]}}